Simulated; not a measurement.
{"step": "SiHI2* → SiHI* + I*", "face": "Ti₅Si₃(0001)", "about": "Part of a network of reactions for the thermal atomic layer deposition of Ti5Si3 on itself. The slab was cut from the crystal at rev-vdW-DF2's lattice (a = 7.444, c = 5.105 Å), and is 7.7 Å thick, with its lowest 53% of atoms held and Si and Ti outermost. In rev-vdW-DF2 it had the lowest surface energy of 13 endings of 3 low-index faces that aren't polar, each in its smallest cell, at chemical potentials midway between those of the film's equilibria with its two neighbouring solids. It's a magnet in rev-vdW-DF2, with up to 0.3 μB on an atom, and the learned potentials that proposed its structures take no spin. In rev-vdW-DF2's tests of this slab with Cl, CO and an adatom, a finer k-mesh than the energies' moved an energy of adsorption by up to 0.005 eV (0.2%), and more held layers by 0.08 eV (3.8%), where the percentages are of those energies' mean size. The moments lie in the slab's held underside, and the calculated crystal has none. They vary by a few μB a cell with the method and the k-mesh, at little cost in energy. r²SCAN+rVV10 would make the clean slab a stronger magnet, and 10 meV an atom lower than without spin, but that state isn't used.", "method": "Plane-wave PAW DFT in our DFT code. rev-vdW-DF2 made the structures and vibrations, from starts that learned potentials proposed, and r²SCAN+rVV10, optB88-vdW and RPBE are single points on those structures. optB88-vdW is close kin to rev-vdW-DF2, so their agreement shows little, and RPBE has no dispersion, so it binds large fragments too weakly. A star marks what is adsorbed. Each fragment is alone in its cell on a clean face, where a film that grows is crowded and rough. Energies are electronic, with no zero-point energy unless they say so. The slab is Ti54Si36, with its lowest 48 atoms held, in a cell of 1.44 nm² by 22.5 Å, with a dipole correction. Its k-mesh is 2×2 shifted for structures and 3×3 shifted for energies, which are extrapolated from a Gaussian smearing of 0.2 eV. Each energy had a search for lower electronic states. rev-vdW-DF2's also tested for a magnet, and the other methods have spin only where it found one. Wavenumbers are with the slab held still, so by the reduced mass the stretch of a bond to one of its atoms is too low, by up to about half where that atom is much the lighter. Reactants and products are each at their lowest found, and apart, from runs that aren't among those timed here. Atoms count as bonded within 1.22 times the sum of their covalent radii plus 0.1 Å, and hollows of different stacking aren't told apart.", "search": "The learned potential PET-MAD began 18 scans and 40 guesses with the bonds half made, and refined the lowest, which it also tried at 24 other places. Another learned potential climbed from 32 copies of the lowest tops. DFT tried 3 of the lowest paths, and a lower one may exist. Moves between sites and conformers are taken to be faster than the step. One calculator jumped between all these structures, which is the likely cause of any warning on its trajectory's energy.", "known_errors": ["Against 15 barriers of small molecules on Ru, Rh, Ir and NiAl, derived from measurements (three are those of functionals that match molecular beams, one of them RPBE), the mean absolute error was 0.41 eV (46% of the mean size) in rev-vdW-DF2, 0.50 (55%) in r²SCAN+rVV10, 0.35 (39%) in optB88-vdW and 0.16 (18%) in RPBE. On average rev-vdW-DF2 put the 7 from the gas 0.56 eV (77%) too low, the 5 splittings on the surface 0.29 eV (31%) too low and the 3 recombinations 0.28 eV (22%) too high. In rev-vdW-DF2, 29 differences between them of over 0.2 eV (0.87 on average) were 58% off, and 86% had the right sign. So rev-vdW-DF2 missed our pass mark (0.2 eV and 25%, with differences under 50% off and 85% right in sign). RPBE met it. Trends between faces are barely tested. No measured case had a halogen, a precursor or a large ligand, or was on Mo or a silicide.", "A random 162 steps were searched again on PET-MAD alone, about three times as hard and from another seed. In rev-vdW-DF2 its top was over 0.1 eV lower (about 14% of a typical barrier) in 24, and that much higher in 11. Only 10 of the lower ones were converged saddles that lead to the products, and those were at most 0.5 eV lower.", "As a test of the program alone, VASP made r²SCAN+rVV10 single points on the same structures for 1099 steps of smaller fragments without spin. Its barriers differed from our DFT code's by a mean 0.004 eV (0.6% of their mean size), and by at most 0.03."], "outcome": "The top is a saddle that was converged on DFT's forces, with a negative curvature along its mode. DFT relaxations from its two sides gave the structures before and after it. Those could stop at 0.05 eV/Å, so either may be a shelf and no true minimum.", "top_above_the_reactants_eV": {"rev-vdW-DF2": 0.78, "r²SCAN+rVV10": 0.82, "optB88-vdW": 0.84, "RPBE": 0.76, "range": "0.08 eV, 10% of their mean size (0.06 eV without RPBE)"}, "reaction_energy_eV": {"rev-vdW-DF2": -1.3, "r²SCAN+rVV10": -1.35, "optB88-vdW": -1.29, "RPBE": -1.16, "range": "0.19 eV, 15% of their mean size (0.06 eV without RPBE)", "signs": "agree"}, "rates": {"about": "By transition-state theory, at kT/h over the highest in free energy of the top and the two sides, with no tunnelling, diffusion or count of equivalent paths. Where two fragments meet, a constant is per site, and is to be multiplied by both coverages. The adsorbate's atoms vibrate harmonically on a rigid slab, with imaginary modes and those under 50 cm⁻¹ raised to that, which understates the entropy of what is loosely bound.", "°C": [200, 300, 400], "forward": {"rev-vdW-DF2_zero_point_change_to_the_top_eV": -0.03, "rev-vdW-DF2_prefactor_over_the_top_at_300_°C_per_s": "3.8e+12", "log10_rate_constant_per_s": {"rev-vdW-DF2": [4.5, 6.0, 7.0], "r²SCAN+rVV10": [4.1, 5.6, 6.7], "optB88-vdW": [4.0, 5.5, 6.6], "RPBE": [4.8, 6.2, 7.2], "range": [0.8, 0.7, 0.6], "range_without_RPBE": [0.5, 0.5, 0.4]}}, "backward": {"rev-vdW-DF2_zero_point_change_to_the_top_eV": -0.03, "rev-vdW-DF2_prefactor_over_the_top_at_300_°C_per_s": "5.2e+12", "log10_rate_constant_per_s": {"rev-vdW-DF2": [-9.3, -5.4, -2.7], "r²SCAN+rVV10": [-10.2, -6.2, -3.3], "optB88-vdW": [-9.7, -5.8, -3.0], "RPBE": [-7.4, -3.9, -1.4], "range": [2.8, 2.3, 1.9], "range_without_RPBE": [0.9, 0.8, 0.6]}}}, "in_rev-vdW-DF2": {"apart": {"SiHI2*": "I to 1 Ti (×2); Si to 3 Ti; H to 1 Ti", "I*": "I to 3 Ti", "SiHI*": "Si to 3 Ti; H to 1 Ti; I to 1 Ti"}, "along_the_path": {"before": {"eV_against_the_top_on_the_structures_mesh": 0.0, "parting_Si2–I4_Å": 2.86, "bonded": "I to 1 Ti (×2); Si to 2 Si and 3 Ti"}, "top": {"eV_against_the_top_on_the_structures_mesh": 0.0, "parting_Si2–I4_Å": 3.03, "bonded": "I to 1 Ti (×2); Si to 2 Si and 3 Ti"}, "after": {"eV_against_the_top_on_the_structures_mesh": -2.51, "parting_Si2–I4_Å": 4.43, "bonded": "I to 3 Ti (×2); Si to 2 Si and 2 Ti; H to 1 Ti"}}, "at_the_top": {"bonds_to_the_slab_Å": {"I1–Ti(s)": [2.9], "Si2–Ti(s)": [2.42, 2.78, 3.17], "Si2–Si(s)": [2.59, 2.63], "I4–Ti(s)": [2.75]}, "own_bonds_Å": {"I1–Si2": 2.69, "Si2–H3": 1.57, "Si2–I4": 3.03}, "bader_charge_e": -0.87, "bader_charges_e": {"I1": -0.42, "Si2": 0.63, "H3": -0.63, "I4": -0.46}, "work_function_eV": {"clean": 4.54, "with_it": 4.59}, "d_band_centre_of_the_bonded_atoms_when_clean_eV": 1.02, "moment_of_the_cell_μB": {"clean": 2.07, "with_it": 1.26}, "largest_move_of_a_slab_atom_Å": 0.27, "wavenumbers_cm-1": "13i 31 42 53 91 108 164 204 310 534 617 1726", "structure_Å": "I1 0.00 0.00 2.77; Si2 -2.09 -0.64 1.20; H3 -3.24 0.16 1.91; I4 -2.66 -3.20 2.71; Ti(s) 0.82 0.13 -0.02; Ti(s) -1.80 -0.85 -1.19; Ti(s) -3.98 0.97 -0.05; Ti(s) -2.31 -3.57 0.01; Si(s) -4.04 -1.65 -0.26; Si(s) -1.50 1.50 -0.13"}}, "notes": ["Past the top further bonds part, to give SiH* + 2 I*, so the path doesn't end at the equation's products, and any backward rate follows only from detailed balance."], "doubts": ["Some of these results are doubtful; see the notes after them."], "notes_on_the_results": {"doubts": ["SiHI2* has no spin in r²SCAN+rVV10, which would make the slab a stronger magnet. Its energy includes rev-vdW-DF2's change with spin less the clean slab's, of -0.01 eV.", "SiHI2* had the program's warning on its electronic state: unconfirmed state.", "I* has no spin in r²SCAN+rVV10, which would make the slab a stronger magnet. Its energy includes rev-vdW-DF2's change with spin less the clean slab's, of -0.03 eV.", "I* had the program's warning on its electronic state: unconfirmed state.", "SiHI* has no spin in r²SCAN+rVV10, which would make the slab a stronger magnet. Its energy includes rev-vdW-DF2's change with spin less the clean slab's, of -0.01 eV.", "SiHI* had the program's warning on its electronic state: unconfirmed state.", "The top has no spin in r²SCAN+rVV10, which would make the slab a stronger magnet. Its energy includes rev-vdW-DF2's change with spin less the clean slab's, of -0.02 eV.", "The top had the program's warning on its electronic state: unconfirmed state."]}, "run_times": ["a search for a fragment's poses with the learned potential PET-MAD (94 atoms): 782 s on 16 vCPUs (AMD EPYC).", "a search for a step's saddles with the learned potential PET-MAD (94 atoms): 1,092 s on 16 vCPUs (AMD EPYC).", "rev-vdW-DF2 search for a saddle and its ends in our DFT code, with the learned potential PET-MAD choosing the steps, 3 runs (94 atoms): 1,457 to 5,717 s each on 16 vCPUs (AMD EPYC, Intel Xeon).", "rev-vdW-DF2 relaxation of a slab in our DFT code (90 atoms): 360 s on 16 vCPUs (AMD EPYC).", "rev-vdW-DF2 single point on a slab in our DFT code, with a search for lower electronic states, 5 runs (90 to 94 atoms): 78 to 3,634 s each on 16 vCPUs (AMD EPYC, Intel Xeon).", "r²SCAN+rVV10 single point on a slab in our DFT code, with a search for lower electronic states, 2 runs (90 to 94 atoms): 187 to 400 s each on 16 vCPUs (AMD EPYC, Intel Xeon).", "optB88-vdW single point on a slab in our DFT code, with a search for lower electronic states, 2 runs (90 to 94 atoms): 1,324 to 1,603 s each on 16 vCPUs (Intel Xeon).", "RPBE single point on a slab in our DFT code, with a search for lower electronic states, 2 runs (90 to 94 atoms): 799 to 1,318 s each on 16 vCPUs (AMD EPYC).", "searches for saddles and their ends with a learned potential, and not DFT (94 atoms): 27 s on one shared H100.", "rev-vdW-DF2 force constants of an adsorbate by finite differences in our DFT code (94 atoms): 1,241 s on 16 vCPUs (Intel Xeon)."]}